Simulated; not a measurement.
{"series": "Ions by the loss of NH2 from WClₙ(NH2), in the gas", "what_changes": "the number of Cl ligands, n", "about": "These values are gathered from the members' own records, and the series may have further members that aren't given here. A pair of members is compared in the methods that have both. The methods disagree on it if two put it in opposite orders, each by more than any stated margin, and it's otherwise too close to tell if one is within that margin. Signs are counted likewise. A percentage is null where the mean size is within the margin. Agreement between methods doesn't show that they're right.", "quantities": [{"quantity": "the threshold at 0 K of dissociative attachment, with the electron on what is lost, in eV", "methods_and_checks": ["A threshold is the least energy that an electron has to bring for the parts at rest, with no barrier or resonance calculated, and a negative one means that the step gives out energy. Single points in PySCF, in a triple-zeta basis with diffuse functions (quadruple zeta for CCSD(T)), on ωB97X-D3(BJ) structures, with a shared spin–orbit shift and, unless the value is vertical, zero-point energy. A member may never have been made. Each ion has the lowest form that any start reached. Other isomers weren't searched for, and may lie lower. Thresholds of attachment aren't checked against measurements."], "members": [{"member": "e⁻ + W(NH2) → W + NH2⁻", "note": "The methods disagree on the spin of W(NH2): the sextet is lower in PBE0-D3(BJ) and r²SCAN-D4, by up to 0.19 eV. The relaxed W(NH2) is taken as the quartet in every method. The spin–orbit shift, which is only rough for a transition metal's ions, is 0.31 eV for this value. Its own record has more doubts.", "ωB97M-V": 3.3, "PBE0-D3(BJ)": 2.92, "r²SCAN-D4": 2.78, "B2GP-PLYP-D3(BJ)": 3.32, "CCSD(T)": 3.08}, {"member": "e⁻ + WCl(NH2) → WCl + NH2⁻", "note": "The triplet of WCl(NH2) lies too close to its quintet to be sure of its spin.", "ωB97M-V": 3.52, "PBE0-D3(BJ)": 3.58, "r²SCAN-D4": 3.55, "B2GP-PLYP-D3(BJ)": 3.61, "CCSD(T)": 3.46}, {"member": "e⁻ + WCl2(NH2) → WCl2 + NH2⁻", "note": "The triplet of WCl2 lies too close to its quintet to be sure of its spin.", "ωB97M-V": 3.62, "PBE0-D3(BJ)": 3.69, "r²SCAN-D4": 3.67, "B2GP-PLYP-D3(BJ)": 3.7, "CCSD(T)": 3.52}, {"member": "e⁻ + WCl3(NH2) → WCl3 + NH2⁻", "ωB97M-V": 2.93, "PBE0-D3(BJ)": 3.01, "r²SCAN-D4": 3.05, "B2GP-PLYP-D3(BJ)": 3.02, "CCSD(T)": 2.82}, {"member": "e⁻ + WCl4(NH2) → WCl4 + NH2⁻", "ωB97M-V": 2.37, "PBE0-D3(BJ)": 2.55, "r²SCAN-D4": 2.58, "B2GP-PLYP-D3(BJ)": 2.58, "CCSD(T)": 2.43}, {"member": "e⁻ + WCl5(NH2) → WCl5 + NH2⁻", "ωB97M-V": 1.42, "PBE0-D3(BJ)": 1.71, "r²SCAN-D4": 1.85, "B2GP-PLYP-D3(BJ)": 1.82, "CCSD(T)": 1.63}], "agreement": {"margin": 0.05, "all methods": {"on_each_member's_sign": {"agree": 6, "disagree": 0}, "on_each_pair's_order": {"agree": 14, "disagree": 1}}, "PBE0-D3(BJ) against ωB97M-V": {"on_each_member's_sign": {"agree": 6, "disagree": 0}, "on_each_pair's_order": {"agree": 14, "disagree": 1}, "mean_difference": 0.05, "mean_absolute_difference_as_percent_of_the_mean_size": 6.2, "mean_absolute_difference_in_changes_between_members_as_percent_of_their_mean_size": 25.1}, "r²SCAN-D4 against ωB97M-V": {"on_each_member's_sign": {"agree": 6, "disagree": 0}, "on_each_pair's_order": {"agree": 14, "disagree": 1}, "mean_difference": 0.0533, "mean_absolute_difference_as_percent_of_the_mean_size": 7.9, "mean_absolute_difference_in_changes_between_members_as_percent_of_their_mean_size": 36.2}, "B2GP-PLYP-D3(BJ) against ωB97M-V": {"on_each_member's_sign": {"agree": 6, "disagree": 0}, "on_each_pair's_order": {"agree": 15, "disagree": 0}, "mean_difference": 0.148, "mean_absolute_difference_as_percent_of_the_mean_size": 5.2, "mean_absolute_difference_in_changes_between_members_as_percent_of_their_mean_size": 15.5}, "CCSD(T) against ωB97M-V": {"on_each_member's_sign": {"agree": 6, "disagree": 0}, "on_each_pair's_order": {"agree": 15, "disagree": 0}, "mean_difference": -0.0367, "mean_absolute_difference_as_percent_of_the_mean_size": 4.4, "mean_absolute_difference_in_changes_between_members_as_percent_of_their_mean_size": 18.2}}}, {"quantity": "the threshold at 0 K of dissociative ionisation, in eV", "methods_and_checks": ["A threshold is the least energy that an electron has to bring for the parts at rest, with no barrier or resonance calculated, and a negative one means that the step gives out energy. Single points in PySCF, in a triple-zeta basis with diffuse functions (quadruple zeta for CCSD(T)), on ωB97X-D3(BJ) structures, with a shared spin–orbit shift and, unless the value is vertical, zero-point energy. A member may never have been made. Each ion has the lowest form that any start reached. Other isomers weren't searched for, and may lie lower. The check that follows covers only the members that are marked as within it. On 16 measured thresholds of dissociative ionisation (of halomethanes, three hydrides and three carbonyls), ωB97M-V is off by a mean of 0.25 eV (2.1%), which passes the limit of 3% that was set beforehand, as do its trends."], "members": [{"member": "e⁻ + W(NH2) → W⁺ + NH2 + 2 e⁻", "note": "The methods disagree on the spin of W(NH2): the sextet is lower in PBE0-D3(BJ) and r²SCAN-D4, by up to 0.19 eV. The relaxed W(NH2) is taken as the quartet in every method.", "ωB97M-V": 11.54, "PBE0-D3(BJ)": 11.28, "r²SCAN-D4": 11.23, "B2GP-PLYP-D3(BJ)": 11.49, "CCSD(T)": 11.44}, {"member": "e⁻ + WCl(NH2) → WCl⁺ + NH2 + 2 e⁻", "note": "The triplet of WCl(NH2) lies too close to its quintet to be sure of its spin.", "ωB97M-V": 12.1, "PBE0-D3(BJ)": 12.09, "r²SCAN-D4": 12.06, "B2GP-PLYP-D3(BJ)": 12.1, "CCSD(T)": 12.09}, {"member": "e⁻ + WCl2(NH2) → WCl2⁺ + NH2 + 2 e⁻", "ωB97M-V": 12.32, "PBE0-D3(BJ)": 12.25, "r²SCAN-D4": 12.12, "B2GP-PLYP-D3(BJ)": 12.26, "CCSD(T)": 12.22}, {"member": "e⁻ + WCl3(NH2) → WCl3⁺ + NH2 + 2 e⁻", "note": "The singlet of WCl3⁺ lies too close to its triplet to be sure of its spin.", "ωB97M-V": 11.9, "PBE0-D3(BJ)": 11.77, "r²SCAN-D4": 11.65, "B2GP-PLYP-D3(BJ)": 11.8, "CCSD(T)": 11.8}, {"member": "e⁻ + WCl4(NH2) → WCl4⁺ + NH2 + 2 e⁻", "ωB97M-V": 11.3, "PBE0-D3(BJ)": 11.18, "r²SCAN-D4": 11.07, "B2GP-PLYP-D3(BJ)": 11.21, "CCSD(T)": 11.28}, {"member": "e⁻ + WCl5(NH2) → WCl5⁺ + NH2 + 2 e⁻", "ωB97M-V": 10.92, "PBE0-D3(BJ)": 10.8, "r²SCAN-D4": 10.72, "B2GP-PLYP-D3(BJ)": 10.87, "CCSD(T)": 10.97}], "agreement": {"margin": 0.05, "all methods": {"on_each_member's_sign": {"agree": 6, "disagree": 0}, "on_each_pair's_order": {"agree": 15, "disagree": 0}}, "PBE0-D3(BJ) against ωB97M-V": {"on_each_member's_sign": {"agree": 6, "disagree": 0}, "on_each_pair's_order": {"agree": 15, "disagree": 0}, "mean_difference": -0.118, "mean_absolute_difference_as_percent_of_the_mean_size": 1.0, "mean_absolute_difference_in_changes_between_members_as_percent_of_their_mean_size": 14.7}, "r²SCAN-D4 against ωB97M-V": {"on_each_member's_sign": {"agree": 6, "disagree": 0}, "on_each_pair's_order": {"agree": 15, "disagree": 0}, "mean_difference": -0.205, "mean_absolute_difference_as_percent_of_the_mean_size": 1.8, "mean_absolute_difference_in_changes_between_members_as_percent_of_their_mean_size": 15.7}, "B2GP-PLYP-D3(BJ) against ωB97M-V": {"on_each_member's_sign": {"agree": 6, "disagree": 0}, "on_each_pair's_order": {"agree": 15, "disagree": 0}, "mean_difference": -0.0583, "mean_absolute_difference_as_percent_of_the_mean_size": 0.5, "mean_absolute_difference_in_changes_between_members_as_percent_of_their_mean_size": 6.5}, "CCSD(T) against ωB97M-V": {"on_each_member's_sign": {"agree": 6, "disagree": 0}, "on_each_pair's_order": {"agree": 15, "disagree": 0}, "mean_difference": -0.0467, "mean_absolute_difference_as_percent_of_the_mean_size": 0.5, "mean_absolute_difference_in_changes_between_members_as_percent_of_their_mean_size": 11.3}}}, {"quantity": "the threshold at 0 K of dissociative attachment, with the electron on what remains, in eV", "methods_and_checks": ["A threshold is the least energy that an electron has to bring for the parts at rest, with no barrier or resonance calculated, and a negative one means that the step gives out energy. Single points in PySCF, in a triple-zeta basis with diffuse functions (quadruple zeta for CCSD(T)), on ωB97X-D3(BJ) structures, with a shared spin–orbit shift and, unless the value is vertical, zero-point energy. A member may never have been made. Each ion has the lowest form that any start reached. Other isomers weren't searched for, and may lie lower. Thresholds of attachment aren't checked against measurements."], "members": [{"member": "e⁻ + W(NH2) → W⁻ + NH2", "note": "The methods disagree on the spin of W(NH2): the sextet is lower in PBE0-D3(BJ) and r²SCAN-D4, by up to 0.19 eV. The relaxed W(NH2) is taken as the quartet in every method.", "ωB97M-V": 2.91, "PBE0-D3(BJ)": 2.7, "r²SCAN-D4": 2.62, "B2GP-PLYP-D3(BJ)": 2.95, "CCSD(T)": 2.71}, {"member": "e⁻ + WCl(NH2) → WCl⁻ + NH2", "note": "The triplet of WCl(NH2) lies too close to its quintet to be sure of its spin.", "ωB97M-V": 2.51, "PBE0-D3(BJ)": 2.77, "r²SCAN-D4": 2.8, "B2GP-PLYP-D3(BJ)": 2.71, "CCSD(T)": 2.51}, {"member": "e⁻ + WCl2(NH2) → WCl2⁻ + NH2", "note": "The methods disagree on the spin of WCl2⁻: the sextet is lower in PBE0-D3(BJ) and r²SCAN-D4, by up to 0.41 eV. The relaxed WCl2⁻ is taken as the quartet in every method.", "ωB97M-V": 2.14, "PBE0-D3(BJ)": 2.45, "r²SCAN-D4": 2.56, "B2GP-PLYP-D3(BJ)": 2.31, "CCSD(T)": 2.17}, {"member": "e⁻ + WCl3(NH2) → WCl3⁻ + NH2", "ωB97M-V": 1.75, "PBE0-D3(BJ)": 1.76, "r²SCAN-D4": 1.85, "B2GP-PLYP-D3(BJ)": 1.93, "CCSD(T)": 1.69}, {"member": "e⁻ + WCl4(NH2) → WCl4⁻ + NH2", "ωB97M-V": 0.74, "PBE0-D3(BJ)": 0.96, "r²SCAN-D4": 1.15, "B2GP-PLYP-D3(BJ)": 1.13, "CCSD(T)": 0.89}, {"member": "e⁻ + WCl5(NH2) → WCl5⁻ + NH2", "note": "ωB97M-V is 0.37 eV from CCSD(T) for this value, so the main value is unsure. CCSD(T) is unsure, since its triples move it by 0.79 eV for this value.", "ωB97M-V": -1.48, "PBE0-D3(BJ)": -1.04, "r²SCAN-D4": -0.74, "B2GP-PLYP-D3(BJ)": -0.8, "CCSD(T)": -1.11}], "agreement": {"margin": 0.05, "all methods": {"on_each_member's_sign": {"agree": 6, "disagree": 0}, "on_each_pair's_order": {"agree": 14, "disagree": 1}}, "PBE0-D3(BJ) against ωB97M-V": {"on_each_member's_sign": {"agree": 6, "disagree": 0}, "on_each_pair's_order": {"agree": 14, "disagree": 1}, "mean_difference": 0.172, "mean_absolute_difference_as_percent_of_the_mean_size": 12.6, "mean_absolute_difference_in_changes_between_members_as_percent_of_their_mean_size": 15.2}, "r²SCAN-D4 against ωB97M-V": {"on_each_member's_sign": {"agree": 6, "disagree": 0}, "on_each_pair's_order": {"agree": 14, "disagree": 1}, "mean_difference": 0.278, "mean_absolute_difference_as_percent_of_the_mean_size": 19.5, "mean_absolute_difference_in_changes_between_members_as_percent_of_their_mean_size": 22.5}, "B2GP-PLYP-D3(BJ) against ωB97M-V": {"on_each_member's_sign": {"agree": 6, "disagree": 0}, "on_each_pair's_order": {"agree": 15, "disagree": 0}, "mean_difference": 0.277, "mean_absolute_difference_as_percent_of_the_mean_size": 14.4, "mean_absolute_difference_in_changes_between_members_as_percent_of_their_mean_size": 14.0}, "CCSD(T) against ωB97M-V": {"on_each_member's_sign": {"agree": 6, "disagree": 0}, "on_each_pair's_order": {"agree": 15, "disagree": 0}, "mean_difference": 0.0483, "mean_absolute_difference_as_percent_of_the_mean_size": 7.0, "mean_absolute_difference_in_changes_between_members_as_percent_of_their_mean_size": 12.7}}}]}